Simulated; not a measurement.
{"formula": "CaCuAs", "space_group": "P6_3/mmc", "property": "point defect", "of": {"defect": "Li on Ca's site"}, "method": {"name": "HSE06 supercell at one k-point, with the atoms held where r²SCAN left them after a search in PBEsol, and corrected for its size", "program": "VASP 6.6.1, with our DFT code for the band gap and the permittivities, and pydefect 0.10.1 for the correction"}, "notes": ["Charges from +1 to −1 were calculated, in a supercell of 48 atoms whose images lie 10.7 Å apart. There, at one mean-value k-point, away from Γ, VASP relaxed eight defect structures with PBEsol, and then, with r²SCAN, the best at each charge that the defect held. A relaxation stops, often at its first step in the second functional, once it is predicted to gain under 4 meV more in the first or 8 meV in the second, and that gain is counted. One that runs out of steps may have up to 50 meV left. The size correction (after Kumagai and Oba) uses a static permittivity of 20 to 22 by axis.", "A shallow level's depth isn't the hybrid's own, since the model takes its mass and permittivity from the study in r²SCAN."], "caution": "Some of these results are doubtful; see the notes after them.", "structure": {"cell": {"a": 4.158, "c": 7.945}, "sites": [["Ca", "2a", 0, 0, 0], ["Cu", "2c", "1/3", "2/3", 0.25], ["As", "2d", "1/3", "2/3", 0.75]], "relaxed_in": "r²SCAN", "starting_structure": "a calculated one from the Materials Project"}, "values": {"host_band_gap_eV": 0.52, "stable_charges": [0, -1], "transition_levels": [{"charges": "0/-1", "above_valence_band_eV": 0.0, "below_conduction_band_eV": 0.52, "kind": "shallow acceptor"}]}, "ground_state": {"method": "r²SCAN", "program": "our DFT code", "energy_above_hull_meV_per_atom": 0, "magnetic_order": "none"}, "notes_on_the_results": {"notes": ["VASP then ran HSE06 on two of the defect's structures and on the perfect cell, with the atoms held. Those are the states that were stable in r²SCAN or might become so, and the hybrid hasn't tested any other charge. The valence-band top is the perfect cell's highest level, moved by r²SCAN's step from its k-point to the true top, and the gap of 0.5 eV is HSE06's by our DFT code.", "As the Fermi level rises through the gap, the defect's charge goes from 0 to −1. (0/−1) is shallow: no deeper state of its hole was found, and a hydrogen-like model with a calculated band mass of 0.2 free-electron masses binds it by under 0.01 eV. No positive state was found to be stable in the gap.", "Counting from the valence-band top, the study from r²SCAN's energies, in the same gap, has (0/−1) shallow, under 0.01 eV from the valence-band top by a hydrogen-like model.", "At a charge of −1, it has 6 Cu at 3.05 to 3.09 Å, 6 As at 3.11 to 3.15 Å and 8 Ca at 3.94 to 4.16 Å, where Ca had 6 Cu at 3.12 Å, 6 As at 3.12 Å and 8 Ca at 3.97 to 4.16 Å.", "In HSE06 some of the charge is in a band at a charge of 0, so that state is left out.", "These further numbers aren't settled. A state at a charge of 0 isn't counted, since some of the charge is in a band. If it is counted, then by HSE06's own states, at 0 and −1, (0/−1) lies 0.33 eV inside the valence band. The energy of so spread a hole depends on the cell. At its one k-point, the perfect crystal's highest filled level lies 0.62 eV below the valence-band top, and the hole gains up to 0.14 eV by exchange with itself.", "With so narrow a gap in r²SCAN the bands are far from parabolic, so the band mass is rough, and so is a shallow level's depth. Only the nearest neighbours are listed, so longer bonds may be left out.", "The remaining notes are on the crystal's structure and ground state.", "In r²SCAN, a gap as narrow as this crystal's is often half the real one, or less."], "on_the_method": {"known_error": "Only two deep acceptors' levels were checked, which were 0.06 and 0.13 eV deeper than measured."}}, "run_times": {"this_property": ["Our DFT code, r²SCAN single point (6 atoms, 108 k-points): 4 s on 4 vCPUs (AMD EPYC).", "Our DFT code, HSE06 single point with band energies (6 atoms, 196 k-points, bands at 2 k-points): 40 s on 16 vCPUs (AMD EPYC).", "Our DFT code, r²SCAN single point with band energies (6 atoms, 196 k-points, bands at 4 k-points): 6 s on 4 vCPUs (AMD EPYC).", "Our DFT code, r²SCAN DFPT Γ-point phonons, permittivity and Born charges with their ground state (6 atoms, 256 k-points, further k-points of its own for the field's response): 41 s on 16 vCPUs (AMD EPYC).", "pydefect, finite-size charge corrections, 8 runs: 2 to 3 s each on 4 vCPUs, summing to 23 s.", "Its runs, timed or not, include those on the perfect crystal, and the semilocal search for the defect's structures."]}}